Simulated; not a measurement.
{"formula": "NbP4O12", "space_group": "C2/c", "property": "altermagnetism and spin splitting", "method": {"name": "r²SCAN", "program": "dft", "known_error": "Its classing of a given order agreed with a second analysis for all 137 antiferromagnets in our tests, so it is as sure as the calculated order and structure."}, "notes": ["These values belong to the calculated collinear order, which may well not be the real one, and another order would have others.", "The remaining notes are on the crystal's structure and ground state.", "r²SCAN can choose the wrong magnetic order, or give one to a crystal that really has none."], "caution": "The crystal's structure or ground state is in some doubt; see the notes after the results.", "values": {"is_altermagnet": false, "largest_spin_moment_within_a_sphere_μB": 0.47}, "structure": {"cell": {"a": 12.142, "b": 8.369, "c": 10.355, "beta": 121.42}, "sites": [["Nb", "4e", 0, 0.0547, 0.25], ["P", "8f", -0.0004, 0.2638, 0.9729], ["P", "8f", 0.2009, 0.4844, 0.1871], ["O", "8f", 0.0249, 0.2327, 0.4017], ["O", "8f", 0.0281, 0.1245, 0.9058], ["O", "8f", 0.1177, 0.3847, 0.0329], ["O", "8f", 0.1133, 0.3615, 0.6603], ["O", "8f", 0.1856, 0.0431, 0.3251], ["O", "8f", 0.2293, 0.4024, 0.3247]], "relaxed_in": "r²SCAN", "starting_structure": "a calculated one from the Alexandria database"}, "ground_state": {"method": "r²SCAN", "program": "dft", "energy_above_hull_meV_per_atom": 16, "magnetic_order": "antiferromagnetic", "kind_of_order_is_decided_in_this_method": false}, "notes_on_the_results": {"notes": ["In the calculated order, spins are opposed in all of the Nb–Nb pairs at 5.26 Å and in all at 6.45 Å. The real crystal's pattern can be another.", "It isn't an altermagnet, since an inversion takes one spin's atoms to the other's, which makes the two spins' bands the same at every k-point. None of the orders that were searched is one.", "The remaining notes are on the crystal's structure and ground state.", "Learned potentials relaxed some other structures of this formula and put them higher, and DFT didn't calculate them, so one may still be lower.", "The magnetic order is undecided, since the lowest states are too close to rank with confidence.", "The gap depends on the order: in r²SCAN and on the same k-points, another state, with a net moment of 1.0 μB per formula unit, has a gap that is 0.20 eV narrower.", "Without a U, the gap in r²SCAN of a compound with moments on an open d shell can be several times too narrow."]}}